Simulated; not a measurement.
{"formula": "Ba2AgZn6Al", "space_group": "C2/m", "property": "orbital make-up of the electronic states", "method": {"name": "r²SCAN, with Löwdin's projections of the states", "program": "our DFT code", "known_error": "In our tests on 61 crystals, our DFT code and VASP agreed within 0.05 eV on a centre and 1 point on a share nine times in ten, but another choice of orbitals often changes a share by 10 to 60% of itself, and typically moves a centre by 0.1 eV, or by 0.3 for an early metal's d and 0.7 for a metal's p."}, "notes": ["Our DFT code projects the states on free atoms' orbitals, made orthogonal by Löwdin's method, and our own script averages over energy, so counts and shares are approximate.", "A shell's centre is the mean energy of the middle 80% of its filled states, over all its element's atoms, and its marks are the means around their 10% and 90% points. Its count includes its share of the bonds, so a formally empty shell has one too.", "In our tests against measurement (in arXiv:1505.05245 and arXiv:2007.11150), r²SCAN put the d states of Zn and Cd 1.6 to 3.2 eV too high.", "Energies are from the Fermi level, and states are counted down to −12 eV, or −17 for Ba 5p, Zn 3d and Al 3p. A shell may have gaps between its marks, so its centre is a mean and needn't be a level. Weight in a distant band can pull a mark far out, and the centre too.", "Densities of states are of both spins, and are converged to about 5%, except beside narrow peaks and in dips. Those at the Fermi level are averaged over about 0.1 eV, so beside a steep edge they take in its tail.", "The empty d shell of Ba is projected on for the shares, and not for the counts.", "The d shell of Ba is wide enough to take in part of the neighbours' states, so its weight at the Fermi level can be too high.", "These states are calculated without spin–orbit coupling, which would split Ba 5p."], "caution": "Some of these results are doubtful; see the notes after them.", "structure": {"cell": {"a": 12.452, "b": 6.056, "c": 7.932, "beta": 129.27}, "sites": [["Ba", "4i", 0.2443, 0, 0.8378], ["Ag", "2a", 0, 0, 0], ["Zn", "4i", 0.2496, 0, 0.3638], ["Zn", "8j", 0.0686, 0.2572, 0.3131], ["Al", "2d", 0, 0.5, 0.5]], "relaxed_in": "r²SCAN", "starting_structure": "a calculated one from the Alexandria database"}, "values": {"filled_shells": {"Ba 5p": {"electrons_per_atom": 6.0, "centre_eV": -14.04, "lower_mark_eV": -14.3, "upper_mark_eV": -13.9}, "Ag 4d": {"electrons_per_atom": 9.8, "centre_eV": -5.18, "lower_mark_eV": -6.4, "upper_mark_eV": -4.7}, "Zn 3d": {"electrons_per_atom": 10.0, "centre_eV": -7.53, "lower_mark_eV": -8.0, "upper_mark_eV": -7.1}, "Al 3p": {"electrons_per_atom": 3.7, "centre_eV": -2.6, "lower_mark_eV": -6.6, "upper_mark_eV": -0.5}}, "states_at_the_fermi_level_per_eV_per_atom": 0.44, "mean_states_per_eV_per_atom_in_ranges_from_the_fermi_level": {"−1.5 to 0 eV": 0.41, "−0.3 to 0 eV": 0.49, "0 to 0.3 eV": 0.35, "0 to 1.5 eV": 0.44}, "shares_at_the_fermi_level_percent": {"Ba 5d": 38, "Al 3p": 9, "Zn 3d": 1, "Ag 4d": 1, "the rest": 51}, "states_at_the_fermi_level_per_eV_per_atom_of_its_element": {"Ba 5d": 0.84, "Ag 4d": 0.039, "Zn 3d": 0.007, "Al 3p": 0.39}}, "ground_state": {"method": "r²SCAN", "program": "our DFT code", "energy_above_hull_meV_per_atom": 86, "magnetic_order": "none"}, "notes_on_the_results": {"notes": ["Within 1.5 eV of the Fermi level the density of states, per eV and atom and averaged over about 0.1 eV, is highest (0.58) at +0.95 eV. Within 1.5 eV of the Fermi level it is lowest (0.29) at −1.05 eV.", "The rest of the states lies in shells that aren't named, such as most elements' outer s, or in no orbital, as between the atoms. At the Fermi level it is so large that the named shells are a poor description. Most metals' empty p shells aren't projected on, so their neighbours' counts and shares take in part of that weight."]}, "run_times": {"this_property": ["Our DFT code, r²SCAN single point with density of states, 2 runs (10 atoms, 7×7×7 k-mesh, 13×13×13 k-mesh for the density of states): 39 to 52 s each on 16 vCPUs (AMD EPYC).", "Of these, the runs added for the analysis of the shells (methods run: r²SCAN) used 14 vCPU-minutes.", "Of these, the runs added for the analysis of the Fermi level (methods run: r²SCAN) used 10 vCPU-minutes.", "A calculation may also rest on runs that weren't added for it."]}}